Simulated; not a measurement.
{"material": "amorphous Mg₀.₉Nb₀.₁O₁.₁₅ on 4H-SiC", "family": "amorphous insulators on GaN and silicon carbide", "design": {"channel": "4H-SiC", "host": "Mg", "guest": "Nb", "share": 0.1, "nitrogen": 0}, "what": "one cell of amorphous Mg₀.₉Nb₀.₁O₁.₁₅", "formula": "Mg52Nb6O67", "method": "Quenched from the melt with the learned potential PET-MAD, which also gave the vibrations, and relaxed with its cell in r²SCAN (our DFT code). The gap with vibrations is from one snapshot, so its difference from the gap at rest is noisy. A gap is at Γ. It passes over one filled level for every 20 anions, and up to as many empty ones that are spread over fewer than ten atoms. The optical permittivity is from r²SCAN in VASP.", "check_against_measurements": {"summary": "Barriers for holes were compared with 18 photoemission values from three groups, mostly of simple oxides on GaN. A change of insulator within one group's values was 0.63 eV off, against 1.03 eV for predicting no change, but among the metal oxides alone it was hardly better than predicting no change. Barriers for electrons failed the same check (1.6 eV off, no better than no change), and oxynitrides, the interface's own dipole and the other properties are unchecked.", "properties": {"barrier for holes": {"bar": "missed, with an error in a change of 0.63 eV, where 0.5 was allowed and predicting no change gives 1.03", "least_change_taken_as_resolved": "0.65 eV"}}, "failed": {"barrier for electrons": "an error in a change of 1.63 eV, against a bar of 0.50 and 1.60 for predicting no change"}}, "known_limit": "Against 12 measured cases on GaN and SiC, ten of this method's conduction edges were within about 0.8 eV, as often high as low. MgO's was about 3 eV too low, and that of an oxide of Al and Ti 1.5 eV too high. So a change in the barrier for electrons between insulators was no better than predicting none.", "caveats": ["By our own rule, a cell is partly crystallised if its cations' strongest Bragg peak is over half a perfect crystal's. Glassy ones have 0.15 to 0.4 of it, and some lie between.", "The hybrid's gaps of these glasses can miss those of real films by about 2 eV either way. Silica's is 9.9 eV against a measured 8.9 (Afanas'ev and Stesmans, 2000), and MgO's barriers on GaN are 2.3 eV for holes and 0.1 for electrons, against a measured 1.2 and 2.8 (Supardan and colleagues, 2019)."], "quench_ps": 13.8, "partly_crystallised": false, "density_g_cm3": 3.245, "optical_permittivity_zz": 3.119, "gap_ev": {"r2scan": 3.677, "hse06": 4.651, "dielectric_dependent_pbe0": 6.048, "dielectric_dependent_pbe0_with_vibrations": 5.671}, "cations": {"Mg": {"anions_around": 4.558, "median_bond_angstrom": 2.019}, "Nb": {"anions_around": 5.167, "median_bond_angstrom": 1.934}}, "largest_force_left_ev_angstrom": 0.052, "structure_from_learned_potential": {"lattice_angstrom": [[11.393, 0.0, 0.0], [0.0, 11.393, 0.0], [0.0, 0.0, 11.393]], "sites_fractional": [["Mg", 0.2165, 0.2898, 0.7295], ["O", 0.3806, 0.69, 0.2198], ["Mg", 0.8071, 0.6054, 0.2394], ["O", 0.8077, 0.432, 0.8761], ["Mg", 0.6827, 0.375, 0.2499], ["O", 0.1507, 0.6072, 0.8239], ["O", 0.7739, 0.4923, 0.1026], ["Mg", 0.4263, 0.917, 0.4708], ["Mg", 0.0139, 0.1525, 0.0314], ["O", 0.6505, 0.6405, 0.9611], ["O", 0.5476, 0.1754, 0.6476], ["O", 0.5369, 0.8597, 0.356], ["Mg", 0.3421, 0.6513, 0.4621], ["Mg", 0.7542, 0.7938, 0.7661], ["O", 0.7373, 0.9321, 0.0404], ["Mg", 0.4961, 0.1934, 0.3074], ["O", 0.4846, 0.8582, 0.0693], ["Mg", 0.4076, 0.1703, 0.5495], ["O", 0.3646, 0.7775, 0.8628], ["Mg", 0.5826, 0.554, 0.818], ["O", 0.2853, 0.9621, 0.2249], ["O", 0.4571, 0.9419, 0.6356], ["O", 0.7604, 0.0101, 0.2743], ["Mg", 0.6978, 0.8975, 0.3894], ["O", 0.8379, 0.6453, 0.803], ["O", 0.8564, 0.7863, 0.3845], ["Mg", 0.0906, 0.4978, 0.6183], ["Nb", 0.8951, 0.7139, 0.532], ["O", 0.4401, 0.3367, 0.5027], ["O", 0.1943, 0.3855, 0.8895], ["O", 0.8549, 0.8346, 0.6283], ["Mg", 0.3341, 0.5238, 0.1969], ["Mg", 0.9031, 0.2369, 0.6541], ["O", 0.0211, 0.4606, 0.4551], ["O", 0.1626, 0.1976, 0.4181], ["O", 0.8775, 0.7359, 0.0442], ["Mg", 0.1631, 0.8147, 0.5693], ["Mg", 0.6196, 0.0242, 0.6386], ["O", 0.9883, 0.3851, 0.7072], ["O", 0.3374, 0.5538, 0.0089], ["Mg", 0.4636, 0.4514, 0.3789], ["O", 0.4156, 0.0769, 0.4069], ["Mg", 0.5036, 0.8369, 0.7639], ["Mg", 0.2587, 0.348, 0.4417], ["O", 0.5939, 0.1276, 0.9272], ["Nb", 0.2942, 0.6524, 0.778], ["Mg", 0.2676, 0.803, 0.2837], ["O", 0.1705, 0.4558, 0.1564], ["Mg", 0.164, 0.5362, 0.992], ["O", 0.6029, 0.4568, 0.6689], ["Mg", 0.4624, 0.9472, 0.2244], ["O", 0.9716, 0.5823, 0.2271], ["Mg", 0.602, 0.5164, 0.0722], ["Mg", 0.2712, 0.113, 0.312], ["Nb", 0.8832, 0.3792, 0.423], ["O", 0.3694, 0.0234, 0.8692], ["O", 0.2836, 0.5123, 0.3723], ["O", 0.0791, 0.0015, 0.9584], ["O", 0.2625, 0.1415, 0.6433], ["O", 0.5085, 0.6064, 0.4479], ["O", 0.3635, 0.2773, 0.036], ["Mg", 0.0168, 0.8625, 0.3416], ["Mg", 0.8105, 0.865, 0.1906], ["O", 0.5288, 0.4761, 0.2214], ["O", 0.6007, 0.7044, 0.7187], ["O", 0.4059, 0.5307, 0.787], ["Mg", 0.7044, 0.0882, 0.1309], ["Mg", 0.5388, 0.6951, 0.296], ["O", 0.9839, 0.8999, 0.1743], ["O", 0.6907, 0.7315, 0.2129], ["O", 0.189, 0.7945, 0.0493], ["Mg", 0.0264, 0.1917, 0.3159], ["Mg", 0.2276, 0.8969, 0.9064], ["O", 0.3853, 0.3029, 0.7864], ["Mg", 0.6394, 0.7882, 0.0531], ["Mg", 0.756, 0.1319, 0.3956], ["Mg", 0.1121, 0.5605, 0.3236], ["O", 0.925, 0.3229, 0.2685], ["O", 0.6446, 0.9333, 0.7926], ["O", 0.8724, 0.9298, 0.8399], ["O", 0.6878, 0.2641, 0.1237], ["Mg", 0.8991, 0.9965, 0.5654], ["O", 0.0505, 0.9393, 0.489], ["O", 0.7784, 0.1438, 0.7481], ["Mg", 0.4809, 0.011, 0.9983], ["Mg", 0.8042, 0.3176, 0.0112], ["O", 0.8404, 0.1274, 0.9948], ["Mg", 0.62, 0.3105, 0.5604], ["Mg", 0.1227, 0.0962, 0.548], ["O", 0.9094, 0.1948, 0.4524], ["O", 0.5358, 0.4116, 0.9518], ["Nb", 0.7497, 0.0502, 0.8743], ["Mg", 0.2306, 0.2898, 0.1511], ["O", 0.9943, 0.5432, 0.9856], ["O", 0.7956, 0.3482, 0.5697], ["O", 0.6426, 0.2606, 0.3794], ["O", 0.174, 0.8935, 0.7342], ["O", 0.5198, 0.0965, 0.1556], ["O", 0.2379, 0.4111, 0.6116], ["O", 0.293, 0.8173, 0.4521], ["O", 0.3438, 0.279, 0.2817], ["Mg", 0.5374, 0.2476, 0.051], ["Mg", 0.0317, 0.9832, 0.7881], ["Mg", 0.3112, 0.9954, 0.7114], ["O", 0.2825, 0.6745, 0.6217], ["Mg", 0.4757, 0.1585, 0.8019], ["O", 0.9786, 0.3135, 0.0171], ["Nb", 0.3661, 0.3977, 0.926], ["O", 0.0487, 0.6722, 0.5666], ["O", 0.0004, 0.0979, 0.6682], ["O", 0.1215, 0.1473, 0.1727], ["O", 0.1182, 0.734, 0.3007], ["O", 0.7925, 0.5966, 0.5689], ["Mg", 0.8049, 0.4683, 0.7031], ["Mg", 0.9234, 0.9028, 0.0009], ["O", 0.733, 0.0086, 0.5149], ["Mg", 0.6146, 0.6047, 0.5795], ["Mg", 0.4168, 0.417, 0.6527], ["Mg", 0.359, 0.7386, 0.0526], ["Mg", 0.9879, 0.4353, 0.1412], ["Mg", 0.0399, 0.722, 0.1413], ["Mg", 0.144, 0.9664, 0.1253], ["Mg", 0.0034, 0.4027, 0.8749], ["Nb", 0.8349, 0.5932, 0.9576], ["O", 0.7704, 0.4804, 0.3579]]}, "structure_after_r2scan": {"lattice_angstrom": [[11.229, -0.025, -0.03], [-0.025, 11.301, -0.085], [-0.03, -0.085, 11.667]], "sites_fractional": [["Mg", 0.2044, 0.3016, 0.7238], ["O", 0.3834, 0.6902, 0.2156], ["Mg", 0.8038, 0.6008, 0.2368], ["O", 0.8206, 0.4254, 0.8693], ["Mg", 0.6842, 0.3728, 0.25], ["O", 0.1494, 0.6101, 0.8232], ["O", 0.7729, 0.4919, 0.0935], ["Mg", 0.424, 0.9181, 0.4686], ["Mg", 0.0177, 0.1501, 0.0344], ["O", 0.6421, 0.6376, 0.9643], ["O", 0.5543, 0.1803, 0.649], ["O", 0.5353, 0.8587, 0.3549], ["Mg", 0.3403, 0.6468, 0.4686], ["Mg", 0.7503, 0.7996, 0.7649], ["O", 0.7328, 0.9291, 0.0418], ["Mg", 0.4979, 0.1914, 0.3101], ["O", 0.4803, 0.8591, 0.0668], ["Mg", 0.4089, 0.1696, 0.5526], ["O", 0.3602, 0.7739, 0.864], ["Mg", 0.5792, 0.5744, 0.8158], ["O", 0.2851, 0.9585, 0.2279], ["O", 0.449, 0.951, 0.6308], ["O", 0.7586, 0.0084, 0.2744], ["Mg", 0.6988, 0.894, 0.387], ["O", 0.8126, 0.6392, 0.8035], ["O", 0.8558, 0.7879, 0.3891], ["Mg", 0.0928, 0.4969, 0.6156], ["Nb", 0.8948, 0.7155, 0.5323], ["O", 0.4447, 0.3375, 0.5048], ["O", 0.1956, 0.3901, 0.8949], ["O", 0.8548, 0.8355, 0.6308], ["Mg", 0.339, 0.5222, 0.1972], ["Mg", 0.9071, 0.2403, 0.667], ["O", 0.0228, 0.461, 0.4564], ["O", 0.1631, 0.1991, 0.4158], ["O", 0.8776, 0.735, 0.035], ["Mg", 0.1654, 0.8157, 0.5713], ["Mg", 0.6155, 0.0232, 0.6327], ["O", 0.0272, 0.3622, 0.712], ["O", 0.3454, 0.5492, 0.0136], ["Mg", 0.4651, 0.4484, 0.3784], ["O", 0.4161, 0.0794, 0.4092], ["Mg", 0.4909, 0.8556, 0.7678], ["Mg", 0.2608, 0.3498, 0.4442], ["O", 0.595, 0.1288, 0.9345], ["Nb", 0.2955, 0.648, 0.7756], ["Mg", 0.2708, 0.7988, 0.2878], ["O", 0.1722, 0.4572, 0.1565], ["Mg", 0.1682, 0.541, 0.9928], ["O", 0.6041, 0.4656, 0.6711], ["Mg", 0.4636, 0.9422, 0.2215], ["O", 0.9688, 0.5822, 0.2211], ["Mg", 0.5955, 0.5129, 0.0706], ["Mg", 0.2722, 0.1133, 0.3116], ["Nb", 0.8841, 0.3772, 0.4229], ["O", 0.3805, 0.016, 0.8606], ["O", 0.2847, 0.5116, 0.3704], ["O", 0.0806, 0.9988, 0.9578], ["O", 0.2564, 0.1491, 0.6394], ["O", 0.5097, 0.6065, 0.4472], ["O", 0.3586, 0.2693, 0.0337], ["Mg", 0.0179, 0.8603, 0.3394], ["Mg", 0.8084, 0.8652, 0.1879], ["O", 0.5316, 0.4759, 0.223], ["O", 0.5882, 0.7184, 0.7175], ["O", 0.4084, 0.5267, 0.7935], ["Mg", 0.7061, 0.0866, 0.1321], ["Mg", 0.5387, 0.6913, 0.2973], ["O", 0.9829, 0.8978, 0.1737], ["O", 0.6903, 0.7303, 0.2109], ["O", 0.1854, 0.7878, 0.0453], ["Mg", 0.0275, 0.1915, 0.3121], ["Mg", 0.2211, 0.8878, 0.9023], ["O", 0.3835, 0.2994, 0.7862], ["Mg", 0.6349, 0.7854, 0.0541], ["Mg", 0.7558, 0.1293, 0.395], ["Mg", 0.1126, 0.5577, 0.3159], ["O", 0.9318, 0.3277, 0.2697], ["O", 0.6431, 0.9456, 0.7856], ["O", 0.8685, 0.9285, 0.8424], ["O", 0.6918, 0.2629, 0.1253], ["Mg", 0.8985, 0.9917, 0.5605], ["O", 0.0514, 0.9377, 0.4859], ["O", 0.788, 0.1622, 0.7719], ["Mg", 0.4775, 0.0131, 0.0004], ["Mg", 0.8032, 0.3135, 0.0055], ["O", 0.8444, 0.1183, 0.0042], ["Mg", 0.624, 0.3137, 0.5591], ["Mg", 0.1171, 0.1016, 0.5439], ["O", 0.9097, 0.196, 0.444], ["O", 0.5382, 0.3973, 0.9584], ["Nb", 0.7495, 0.0545, 0.8781], ["Mg", 0.2335, 0.2896, 0.1525], ["O", 0.9957, 0.5433, 0.9842], ["O", 0.8051, 0.3518, 0.5764], ["O", 0.6469, 0.2625, 0.3804], ["O", 0.1698, 0.8961, 0.7339], ["O", 0.5191, 0.0953, 0.1585], ["O", 0.2477, 0.4231, 0.6107], ["O", 0.2921, 0.8128, 0.4518], ["O", 0.3486, 0.2808, 0.2812], ["Mg", 0.5353, 0.2464, 0.0585], ["Mg", 0.0259, 0.9838, 0.7858], ["Mg", 0.3029, 0.0055, 0.7115], ["O", 0.2873, 0.6814, 0.6249], ["Mg", 0.4859, 0.1604, 0.8024], ["O", 0.9806, 0.311, 0.0166], ["Nb", 0.3673, 0.3911, 0.9261], ["O", 0.0491, 0.6718, 0.5689], ["O", 0.9937, 0.0927, 0.6631], ["O", 0.1238, 0.1451, 0.1737], ["O", 0.1184, 0.7319, 0.295], ["O", 0.7874, 0.6015, 0.5691], ["Mg", 0.7839, 0.4757, 0.7057], ["Mg", 0.9205, 0.9049, 0.0006], ["O", 0.731, 0.0082, 0.5125], ["Mg", 0.6082, 0.6151, 0.5817], ["Mg", 0.4218, 0.4141, 0.6575], ["Mg", 0.3577, 0.7345, 0.052], ["Mg", 0.9892, 0.4337, 0.1377], ["Mg", 0.0384, 0.7204, 0.1381], ["Mg", 0.1463, 0.9603, 0.1244], ["Mg", 0.0081, 0.3986, 0.8761], ["Nb", 0.8329, 0.5894, 0.9566], ["O", 0.7718, 0.4799, 0.3569]]}, "run_times": ["r²SCAN and HSE06 on the channel's crystal in our DFT code (8 atoms): 8 s on 16 vCPUs (Intel Xeon).", "melt, quench and vibrations of the glass with PET-MAD, 6 runs (125 atoms): 2,268 to 2,381 s each on 4 vCPUs (AMD EPYC).", "r²SCAN relaxation of the glass in our DFT code, 6 runs (125 atoms): 158 to 848 s each on 16 vCPUs (Intel Xeon).", "levels of the glass in our DFT code, once with HSE06 and twice with dielectric-dependent PBE0, 6 runs (125 atoms): 310 to 612 s each on 16 vCPUs (AMD EPYC, Intel Xeon).", "melt and quench of the insulator on the channel with PET-MAD, 10 runs (301 atoms): 1,219 to 1,880 s each on 16 vCPUs (AMD EPYC).", "r²SCAN relaxation of the stack in our DFT code, 10 runs (397 atoms): 190 to 647 s each on 16 vCPUs (Intel Xeon)."]}